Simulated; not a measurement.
{"subject": "Segregation of B to the coincidence interface of Cu(111) with N-terminated TiN(111)", "series": ["Guests at the coincidence interface of Cu(111) with N-terminated TiN(111), in which the guest changes", "B at the interfaces of Cu (fcc), in which the other material or the faces that meet changes"], "method": "Plane-wave PAW r²SCAN, at a cutoff of 510 eV, with no spin–orbit coupling, zero-point energy or entropy. The periodic cell has 147 sites and one guest for every 0.66 nm² of the interface, 8.8 Å from its images. Its size is fixed, and its second interface, whose atoms are held, is 14.0 Å away across the Cu. The learned potential PET-MAD proposed forms at the interface from 61 starts. r²SCAN relaxed 7 of those forms, mostly the likeliest to be lowest. The perfect crystal, in a cell of 108 sites, was searched likewise. The starts had the guest both on sites and in holes, and an atom that it replaces goes to the perfect crystal. A guest beside a vacancy wasn't tried, and a large one may lie lower there. Nor was it tried on the sites of the TiN or inside that, where it may lie lower. Relaxations ran to 0.015 eV/Å, looser than the program's default, on 6 k-points with a Gaussian smearing of 0.25 eV. Each energy is a single point on 36 k-points, at a smearing of 0.15 eV, with a search for lower electronic states, extrapolated to no smearing. In those the program solves a few k-points and interpolates to the rest, which isn't its default, and the search's trials take a coarser mesh. The other cells' meshes are about as dense. The other methods are such single points on r²SCAN's lowest structures, scaled to their own volume of Cu: PBEsol (480 eV, lengths × 0.9964) and RPBE (480 eV, lengths × 1.0269). Neighbours are an element's atoms up to 1.25 times as far as its nearest. A segregation energy is a form's energy less that of the guest's lowest form in the perfect crystal, so a negative one means that the interface binds it. Whether the guest would dissolve or precipitate isn't tested.", "known_errors": "In our tests on 6 cases at interfaces, twice the area moved the lowest segregation energy by 0.04 eV on average (8% of the mean size, and at most 0.11 eV), and the change in the work of separation by 0.07 eV on average (8% of the mean size, and at most 0.18 eV). Harder searches on other potentials found a form over 0.05 eV lower, in the bulk or at the interface, in none of 20 random cases, and on the faces in 4 of 20. None of those tests had a compound wire or SiO2. ", "lab_check": "Too few measurements could be compared to pass or fail our segregation energies at interfaces. Against the only one, a loosely measured enthalpy at Al's interface with Al₂O₃, r²SCAN bound the guest too weakly, by 57% of the measured size.", "clean_interface": {"method": "r²SCAN", "surface_cells_of_wire_and_partner": [4, 3], "angle_between_their_shortest_lattice_vectors_deg": 30.0, "wire_strain_percent": 0, "partner_principal_strains_percent": [-2.4, -2.4], "wire_thickness_A": 14.0, "partner_thickness_A": 8.9, "wire_atoms_in_a_full_layer": 12, "wire_atoms_added_at_the_interface": 0, "wires_outer_layers": [{"atoms": 12, "spacing_from_the_partners_first_layer_A": 1.69}], "pairs_across_the_interface": {"Cu-N": {"shortest_A": 1.9, "within_2.44_A": {"pairs_per_nm2": 31.6, "mean_A": 2.13}}, "Cu-Ti": {"shortest_A": 2.81, "within_3.5_A": {"pairs_per_nm2": 27.1, "mean_A": 3.06}}}, "work_of_separation_J_m2": 2.07, "work_of_parting_one_layer_within_the_wire_J_m2": 3.47, "found_by": "learned potentials' searches over translations and the number of the wire's atoms, with the lowest forms relaxed in r²SCAN. The orientation and termination were chosen, and the interface was kept sharp."}, "in_the_perfect_crystal": [{"form": "interstitial", "r²SCAN": {"nearest_site_of_the_clean_cell_A": 1.79, "guest_to_neighbours_A": {"Cu": [1.94, 1.94, 1.94, 1.94, 1.94, 1.94]}, "guest_Voronoi_volume_A3": 7.3, "largest_move_of_the_host_A": 0.15, "guest_Bader_charge_e": -0.24}}, {"form": "in place of Cu", "r²SCAN": {"site_without_the_guest": {"neighbours": "12 Cu at a mean 2.53 Å", "Voronoi_volume_A3": 11.4}, "guest_to_neighbours_A": {"Cu": [2.46, 2.46, 2.46, 2.46, 2.46, 2.46, 2.46, 2.46, 2.47, 2.47, 2.47, 2.47]}, "guest_Voronoi_volume_A3": 10.6, "largest_move_of_the_host_A": 0.07, "guest_Bader_charge_e": -0.37, "above_the_lowest_eV": 0.14}}], "at_the_interface": [{"form": "off its site, 0.4 Å from the plane, towards the TiN, with one Cu site left empty 1.5 Å away", "such_places_per_nm2": 13.55, "r²SCAN": {"site_without_the_guest": {"neighbours": "2 N at a mean 2.17 Å, 9 Cu at a mean 2.53 Å and 3 Ti at a mean 3.28 Å", "Voronoi_volume_A3": 10.9}, "guest_off_that_site_A": 1.5, "guest_to_neighbours_A": {"N": [1.5, 1.5, 1.53]}, "guest_Voronoi_volume_A3": 7.9, "largest_move_of_the_host_A": 0.25, "guest_Bader_charge_e": 2.05, "segregation_energy_eV": -1.48}}, {"form": "interstitial, 0.5 Å from the plane, towards the TiN", "such_places_per_nm2": 13.55, "r²SCAN": {"nearest_site_of_the_clean_cell_A": 1.61, "guest_to_neighbours_A": {"N": [1.51, 1.53, 1.53], "Cu": [2.08, 2.17, 2.56]}, "guest_Voronoi_volume_A3": 6.1, "largest_move_of_the_host_A": 0.48, "guest_Bader_charge_e": 1.87, "segregation_energy_eV": -1.19}}, {"form": "in place of Cu, 1.0 Å from the plane (the tightest site)", "such_places_per_nm2": 4.52, "r²SCAN": {"site_without_the_guest": {"neighbours": "1 N at a mean 1.90 Å and 9 Cu at a mean 2.50 Å", "Voronoi_volume_A3": 10.6}, "guest_to_neighbours_A": {"N": [1.42]}, "guest_Voronoi_volume_A3": 9.2, "largest_move_of_the_host_A": 0.27, "guest_Bader_charge_e": 0.69, "segregation_energy_eV": -1.14}}, {"form": "interstitial, 0.3 Å from the plane, towards the TiN", "such_places_per_nm2": 13.55, "r²SCAN": {"nearest_site_of_the_clean_cell_A": 1.44, "guest_to_neighbours_A": {"N": [1.55, 1.55, 1.59], "Cu": [2.01, 2.1, 2.27], "Ti": [2.03]}, "guest_Voronoi_volume_A3": 5.8, "largest_move_of_the_host_A": 0.67, "guest_Bader_charge_e": 1.62, "segregation_energy_eV": -0.59}}, {"form": "in place of Cu, 2.5 Å from the plane (the roomiest site)", "such_places_per_nm2": 4.52, "r²SCAN": {"site_without_the_guest": {"neighbours": "12 Cu at a mean 2.53 Å", "Voronoi_volume_A3": 11.5}, "guest_off_that_site_A": 0.75, "guest_to_neighbours_A": {"Cu": [2.11, 2.13, 2.13, 2.17, 2.18, 2.38, 2.38, 2.44]}, "guest_Voronoi_volume_A3": 9.8, "largest_move_of_the_host_A": 0.6, "guest_Bader_charge_e": -0.3, "segregation_energy_eV": 0.12}}], "lowest_form": {"segregation_energy_eV": {"r²SCAN": -1.48, "PBEsol": -1.76, "RPBE": -1.46}, "agreement": "The methods agree on the sign. In r²SCAN, PBEsol and RPBE the interface binds the guest. They span 0.30 eV, or 17% of the largest."}, "cohesion": {"method": "The cell is parted between its two materials by 13 Å of vacuum, with a dipole correction, and relaxed. The change in the work of separation is the guest's energy on the faces less that in its lowest form at the interface (Rice and Wang's measure), so a positive one strengthens it and a negative one embrittles it. This is ideal brittle parting, with no plasticity, and it matters only as far as the guest gathers there. r²SCAN relaxed 8 of the potential's forms on the faces. The two materials stay joined at the cell's second interface.", "lab_check": "This sort missed its lab check, of the sign of a guest's effect on adhesion. With the guest in the lowest form that counted on either face, r²SCAN (in some cases r²SCAN+rVV10) had the right sign in 12 of 13 cases where it lowers a measured adhesion, and in 6 of 11 where it raises one (3 of 11 before we found values on oxides' faces unsound, and stopped counting them). With the guest kept on the wire's face those were 9 of 13 and 9 of 11. Most of the measurements are loose, and a bare face can be far more reactive than a real one.", "with_the_guest_on_the_face_of_the_wire": {"form": "added, 0.5 Å beneath the outermost plane of the face of Cu", "r²SCAN": {"guest_to_neighbours_A": {"Cu": [1.9, 2.04, 2.06, 2.06, 2.07]}, "guest_Voronoi_volume_A3": 8.7, "largest_move_of_the_host_A": 1.12, "guest_Bader_charge_e": -0.23, "change_in_work_function_eV": -0.19, "segregation_energy_eV": -0.35}, "change_in_work_of_separation_eV_per_guest": {"r²SCAN": 1.14, "PBEsol": 1.41, "RPBE": 1.26}, "at_this_coverage": {"r²SCAN": {"J_m2": 0.27, "percent_of_the_clean_work": 13.3}}, "agreement": "The methods agree on the sign. In r²SCAN, PBEsol and RPBE it raises the work of this parting, which isn't the easiest. They span 0.27 eV, or 19% of the largest."}, "with_the_guest_on_the_face_of_the_other_material": {"form": "added, 0.4 Å beyond the outermost plane of the face of TiN", "r²SCAN": {"guest_to_neighbours_A": {"N": [1.49, 1.49, 1.49]}, "largest_move_of_the_host_A": 0.27, "guest_Bader_charge_e": 2.19, "change_in_work_function_eV": -1.02, "segregation_energy_eV": -3.58}, "change_in_work_of_separation_eV_per_guest": {"r²SCAN": -2.1, "RPBE": -1.52}, "at_this_coverage": {"r²SCAN": {"J_m2": -0.51, "percent_of_the_clean_work": -24.5}}}}, "structure": {"about": "The lowest form at the interface, relaxed in r²SCAN, in Å, from the guest outwards. The interface is normal to z.", "cell": [[7.585, 4.379, 0.0], [-7.585, 4.379, 0.0], [0.0, 0.0, 22.909]], "atoms": "B 0.00 0.00 0.00; N 0.72 1.29 0.26; N 0.73 -1.29 0.27; N -1.48 0.00 0.41; Cu -1.76 0.00 -1.49; Ti 1.74 0.00 1.60; Ti -0.88 -1.54 1.60; Ti -0.88 1.54 1.60; Cu -0.51 2.18 -1.30; Cu -0.51 -2.18 -1.30; N -0.02 0.00 2.82; Cu 1.98 -2.14 -1.25; Cu 2.00 2.15 -1.25; N 3.33 0.00 0.50; N -1.70 -2.91 0.38; N -1.70 2.91 0.39; Cu -0.47 0.74 -3.39; Cu 3.30 0.01 -1.39; Ti -3.35 0.01 1.40; Ti 1.67 -2.91 1.45; Ti 1.67 2.92 1.45; Cu 0.76 -1.44 -3.32; Cu -3.04 -2.20 -1.25; Cu -3.05 2.20 -1.26; Cu 2.03 0.73 -3.34; N 2.51 -1.47 2.77; N 2.51 1.48 2.77; N -2.56 -1.45 2.76; N -2.56 1.46 2.76; N 0.00 -2.93 2.78; N 0.00 2.94 2.78; Cu -1.77 -1.48 -3.38; Ti 0.82 -1.45 4.03; Ti -1.70 0.00 4.02; Ti 0.83 1.46 4.03; Cu -4.28 0.00 -1.25; N -4.23 -1.46 0.36; N -4.23 1.47 0.34; Cu 0.78 2.90 -3.35; Cu -3.04 0.75 -3.37; Ti 4.20 -1.46 1.43; Ti 4.20 1.47 1.43; Cu -1.76 2.92 -3.30; Cu 3.28 -1.46 -3.34; Cu -0.50 -3.64 -3.35; Ti 3.35 0.00 4.00; Ti -1.70 -2.91 4.00; Ti -1.70 2.92 4.00; Cu -0.48 -0.73 -5.41; N 1.67 0.00 5.24; N -0.86 -1.46 5.24; N -0.86 1.47 5.24; Cu -4.30 -1.46 -3.29; Cu 0.79 1.47 -5.41; Cu 4.57 0.73 -3.33; N -5.06 0.00 2.71; N 5.04 0.00 2.78; Cu 2.04 -0.72 -5.39; Cu -1.75 1.47 -5.42; Ti -4.22 -1.47 3.97; Ti -4.22 1.48 3.97; Cu 5.85 -0.01 -1.23; Cu 0.78 -2.92 -5.40; N 1.67 -2.92 5.23; N 1.67 2.93 5.23; N -3.40 0.00 5.22; Cu -3.02 -0.73 -5.41; Cu -1.75 -2.93 -5.42; Cu 3.32 1.47 -5.39; Cu -5.54 0.75 -3.33; Cu -0.49 3.65 -5.40; Ti -0.01 0.00 6.55; N -6.76 0.00 0.49; Ti 6.71 0.01 1.43; N 4.19 -1.46 5.23; N 4.19 1.47 5.24; Cu -6.80 0.00 -1.40; Cu -4.28 1.47 -5.41; Cu 4.58 -0.73 -5.39; Ti 2.50 -1.46 6.55; Ti 2.50 1.47 6.55; Ti -0.02 -2.91 6.55; Ti -0.02 2.92 6.55; Ti -2.55 -1.46 6.55; Ti -2.55 1.47 6.55; Cu 0.79 0.00 -7.46; Cu -1.74 0.00 -7.47; N -1.71 0.00 7.50; Cu -5.54 -0.72 -5.39; Cu -0.48 -2.19 -7.46; Cu -0.47 2.19 -7.46; N 0.82 1.46 7.63; N 0.82 -1.46 7.64; Ti -6.78 0.00 3.97; Cu 2.05 -2.18 -7.46; Cu 2.06 2.20 -7.45; Cu 3.32 0.00 -7.45; N 3.35 0.00 7.50; Ti 5.04 0.00 6.55; Ti -5.07 0.00 6.55; Cu -3.00 -2.19 -7.47; Cu -3.01 2.19 -7.47; N -1.71 -2.92 7.63; N -1.71 2.92 7.64; N 6.73 0.00 5.24; Cu -4.27 0.01 -7.47; N -4.23 1.46 7.63; N -4.23 -1.46 7.64; Cu 0.80 0.00 9.24; Cu 5.84 0.00 -7.46; Cu -0.43 -2.21 9.24; Cu -0.43 2.21 9.24; Cu -1.71 0.00 9.39; Cu -0.46 0.73 -9.52; Cu 0.80 -1.46 -9.51; Cu 2.10 -2.17 9.24; Cu 2.10 2.17 9.24; Cu 2.06 0.74 -9.52; Cu -1.73 -1.46 -9.52; Cu -2.96 -2.17 9.24; Cu -2.96 2.17 9.24; Cu 3.35 0.00 9.39; Cu 0.80 2.92 -9.52; Cu -3.00 0.74 -9.53; Cu -6.80 0.00 -7.46; N -6.76 0.00 7.50; Cu -1.73 2.92 -9.51; Cu -4.26 0.00 9.24; Cu 3.32 -1.46 -9.52; Cu -0.47 -3.64 -9.52; Cu -4.26 -1.46 -9.51; Cu 4.59 0.73 -9.52; Cu 5.85 0.00 9.24; Cu -5.52 0.73 -9.52; Cu -0.45 -0.74 11.34; Cu 0.81 1.46 11.29; Cu 2.06 -0.73 11.34; Cu -1.71 1.47 11.34; Cu -6.76 0.00 9.39; Cu 0.81 -2.91 11.34; Cu -3.00 -0.73 11.34; Cu -1.72 -2.92 11.29; Cu 3.34 1.47 11.34; Cu -0.47 3.65 11.34; Cu -4.25 1.46 11.29; Cu 4.61 -0.74 11.34; Cu -5.51 -0.74 11.34"}, "run_times": ["relaxations with the learned potential PET-MAD, which propose the guest's sites, 4 runs (108 to 147 atoms): 194 to 458 s each on 16 vCPUs (AMD EPYC, Intel Xeon).", "r²SCAN relaxation, 19 runs (108 to 148 atoms): 95 to 2,792 s each on 8 vCPUs (AMD EPYC, Intel Xeon).", "r²SCAN single point, with a search for lower electronic states, in the DFT code (108 atoms): 36 s on one H200.", "r²SCAN single point, with a search for lower electronic states, in the DFT code, 7 runs (108 to 148 atoms): 643 to 1,909 s each on 16 vCPUs (AMD EPYC, AMD EPYC 9755, Intel Xeon, Intel Xeon Platinum 8488C).", "PBEsol stresses of the perfect crystal, for its lattice, in the DFT code (1 atoms): 4 s on 16 vCPUs (AMD EPYC).", "PBEsol single point, with a search for lower electronic states, in the DFT code, 2 runs (109 to 147 atoms): 286 to 542 s each on 16 vCPUs (Intel Xeon).", "PBEsol single point, with a search for lower electronic states, in the DFT code, 2 runs (108 to 147 atoms): 22 to 31 s each on one H200.", "RPBE stresses of the perfect crystal, for its lattice, in the DFT code (1 atoms): 5 s on 16 vCPUs (AMD EPYC).", "RPBE single point, with a search for lower electronic states, in the DFT code, 2 runs (109 to 147 atoms): 520 to 527 s each on 16 vCPUs (AMD EPYC, Intel Xeon).", "RPBE single point, with a search for lower electronic states, in the DFT code, 4 runs (108 to 148 atoms): 30 to 44 s each on one H100.", "r²SCAN single point, with a search for lower electronic states, in the DFT code, 5 runs (147 to 148 atoms): 46 to 67 s each on one H100.", "RPBE single point, with a search for lower electronic states, in the DFT code, 2 runs (147 atoms): 29 to 37 s each on one H200.", "r²SCAN relaxation, 7 runs (147 to 148 atoms): 26 to 33 s each on one H100.", "r²SCAN relaxation, 6 runs (147 to 148 atoms): 550 to 1,212 s each on 16 vCPUs (AMD EPYC, Intel Xeon).", "PBEsol single point, with a search for lower electronic states, in the DFT code, 4 runs (147 to 148 atoms): 37 to 39 s each on one H100."]}